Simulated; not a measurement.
{"formula": "ScZr2Si2", "space_group": "P4/mbm", "property": "orbital make-up of the electronic states", "method": {"name": "r²SCAN, with Löwdin's projections of the states", "program": "our DFT code", "known_error": "In our tests on 61 crystals, our DFT code and VASP agreed within 0.05 eV on a centre and 1 point on a share nine times in ten, but another choice of orbitals often changes a share by 10 to 60% of itself, and typically moves a centre by 0.1 eV, or by 0.3 for an early metal's d and 0.7 for a metal's p."}, "notes": ["Our DFT code projects the states on free atoms' orbitals, made orthogonal by Löwdin's method, and our own script averages over energy, so counts and shares are approximate.", "A shell's centre is the mean energy of the middle 80% of its filled states, over all its element's atoms, and its marks are the means around their 10% and 90% points. Its count includes its share of the bonds, so a formally empty shell has one too.", "Energies are from the Fermi level, and states are counted down to −17 eV. A shell may have gaps between its marks, so its centre is a mean and needn't be a level. Weight in a distant band can pull a mark far out, and the centre too.", "Densities of states are of both spins, and are converged to about 5%, except beside narrow peaks and in dips. Those at the Fermi level are averaged over about 0.1 eV, so beside a steep edge they take in its tail.", "The rest of the states lies in shells that aren't named, such as most elements' outer s, or in no orbital, as between the atoms. Most metals' empty p shells aren't projected on, so their neighbours' counts and shares take in part of that weight.", "The d shell of Sc is wide enough to take in part of the neighbours' states, so its weight in the filled states and at the Fermi level can be too high."], "caution": "The crystal's structure or ground state is in some doubt; see the notes after the results.", "values": {"filled_shells": {"Sc 3d": {"electrons_per_atom": 1.8, "centre_eV": -1.33, "lower_mark_eV": -4.6, "upper_mark_eV": -0.2}, "Zr 4d": {"electrons_per_atom": 3.2, "centre_eV": -1.86, "lower_mark_eV": -5.6, "upper_mark_eV": -0.3}, "Si 3p": {"electrons_per_atom": 3.0, "centre_eV": -2.88, "lower_mark_eV": -5.4, "upper_mark_eV": -1.2}}, "states_at_the_fermi_level_per_eV_per_atom": 0.66, "mean_states_per_eV_per_atom_in_ranges_from_the_fermi_level": {"−1.5 to 0 eV": 0.71, "−0.3 to 0 eV": 0.79, "0 to 0.3 eV": 0.63, "0 to 1.5 eV": 0.45}, "shares_at_the_fermi_level_percent": {"Zr 4d": 58, "Sc 3d": 28, "Si 3p": 6, "the rest": 8}, "states_at_the_fermi_level_per_eV_per_atom_of_its_element": {"Sc 3d": 0.93, "Zr 4d": 0.95, "Si 3p": 0.11}}, "structure": {"cell": {"a": 7.08, "c": 3.751}, "sites": [["Sc", "2a", 0, 0, 0], ["Zr", "4h", 0.1708, 0.6708, 0.5], ["Si", "4g", 0.3765, 0.8765, 0]], "relaxed_in": "r²SCAN", "starting_structure": "a calculated one from the Alexandria database"}, "ground_state": {"method": "r²SCAN", "program": "our DFT code", "energy_above_hull_meV_per_atom": 21, "magnetic_order": "ferromagnetic", "kind_of_order_is_decided_in_this_method": false}, "notes_on_the_results": {"notes": ["Within 1.5 eV of the Fermi level the density of states, per eV and atom and averaged over about 0.1 eV, is highest (0.92) at −0.60 eV. Within 1.5 eV of the Fermi level it is lowest (0.21) at +1.15 eV.", "The remaining notes are on the crystal's structure and ground state.", "The magnetic order is undecided, since a rougher run with opposed spins, which are slight within the atomic spheres, ended near or below parallel spins and wasn't followed up. DFT often gives a metal weak moments that the real one lacks, so this one's may not be real."]}, "run_times": {"this_property": ["Our DFT code, r²SCAN single point with density of states (10 atoms, 250 k-points, 1,800-point k-mesh for the density of states, spin-polarised): 34 s on 16 vCPUs (AMD EPYC)."]}}